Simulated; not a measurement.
{"formula": "NiCr2O4", "space_group": "Fd-3m", "property": "relaxed structure and ground state", "method": {"name": "RPBE", "program": "dft", "in_general": "The crystal is relaxed with density functional theory in a plane-wave PAW code, using RPBE, a GGA functional, with spin. DFT starts from a learned potential's guess (PET-MAD or PET-OMat) where that lies near the starting structure, and from the starting structure too where the guess goes far. A few collinear magnetic orders are tried wherever a moment survives, and the relaxation keeps the starting symmetry unless such an order lowers it. All this is at 0 K, for perfectly ordered crystals, without zero-point energy, spin–orbit coupling, a Hubbard U or long-range dispersion forces.", "caveats": ["The ground state's runs didn't search the filling of the open d or f shell, so a state of lower energy, perhaps with a gap, may have been missed."]}, "structure": {"origin_choice": 2, "cell": {"a": 8.423}, "sites": [["Ni", "8a", 0.125, 0.125, 0.125], ["Cr", "16d", 0.5, 0.5, 0.5], ["O", "32e", 0.2625, 0.2625, 0.2625]], "relaxed_in": "RPBE", "starting_structure": "a measured one from the Crystallography Open Database", "before_relaxation": {"space_group": "Fd-3m", "origin_choice": 2, "cell": {"a": 8.309}, "sites": [["Ni", "8a", 0.125, 0.125, 0.125], ["Cr", "16d", 0.5, 0.5, 0.5], ["O", "32e", 0.2615, 0.2615, 0.2615]]}}, "values": {"volume_Å3_per_atom": 10.67, "density_g_per_cm3": 5.04, "formation_energy_eV_per_atom": -1.478, "band_gap_eV": 0.0, "magnetic_order": "ferrimagnetic", "net_spin_moment_μB_per_formula_unit": 4.0, "largest_atomic_spin_moment_μB": 2.35}, "measured": ["Measured at 302 K: a = 8.309 Å (Ueno et al., Acta Crystallographica C, 1999; COD 2009226). The relaxed volume is 4.2% larger. In the measured cell, the relaxed fractional coordinates put every atom within 0.02 Å of its measured place."], "notes_on_the_results": {"notes": ["Relaxed NiCr₂O₄: space group Fd-3m, 14 atoms in the primitive cell, 10.67 Å³ per atom, 5.04 g/cm³", "Neighbours: Ni has 4 O at 2.01 Å [NiO₄ tetrahedron]. Cr has 6 O at 2.01 Å [CrO₆ octahedron, angles 84 to 96°]. O has 1 Ni at 2.01 Å and 3 Cr at 2.01 Å. The shortest Cr–Cr distance is 2.98 Å, Ni–Cr 3.49 Å and Ni–Ni 3.65 Å.", "Formation energy: −1.478 eV per atom, from ferromagnetic fcc Ni (space group Fm-3m), antiferromagnetic bcc Cr (space group Im-3m) and O₂ molecules.", "Magnetism: ferrimagnetic, with a net moment of 4.00 μB per formula unit (μ₀M = 0.624 T). Spins are parallel out to 2.98 Å, and opposed in all of the Cr–Ni pairs at 3.49 Å and in none of the Ni–Ni pairs at 3.65 Å. The moments within atomic spheres, whose radii are about 0.4 of each atom's shortest bond and so grow with it, are Ni −1.32, Cr 2.35, O −0.07 μB.", "This is the lowest state found from 19 collinear starts. On the structure to which parallel spins first relaxed, rougher runs with fewer k-points give the states these energies in meV per Ni or Cr atom, by the share of pairs that are opposed: this order (none of Cr–Cr at 2.99 Å, all of Cr–Ni at 3.51 Å and none of Ni–Ni at 3.66 Å), −171; half of Cr–Cr at 2.99 Å, 3/4 of Cr–Ni at 3.51 Å and none of Ni–Ni at 3.66 Å, −158; 2/3 of Cr–Cr at 2.99 Å, half of Cr–Ni at 3.51 Å and half of Ni–Ni at 3.66 Å, −143; parallel, 0. With each relaxed and with the full k-points, this state lies 138 meV per Ni or Cr atom below parallel spins. The list leaves out further states, from −137 up.", "Parallel spins gain 35 meV per Ni or Cr atom on leaving the crystal's symmetry, under which the electrons share a degenerate level's orbitals equally. That comes from filling some of those orbitals rather than others, together with the distortion, and mostly from the filling if the atoms hardly move. The comparison of the orders allows for it.", "Band gap (RPBE): none, so it is a metal. The density of states at the Fermi level, averaged over about 0.1 eV, is 0.68 per eV per atom. Its spin polarisation is 100%, in favour of the majority spin. It is a half-metal: the minority spin has a gap of 1.91 eV, with the Fermi level 1.17 eV above the gap's lower edge."]}, "run_times": {"this_calculation": ["RPBE single point, 14 runs: from 6 s (14 atoms, 5×5×5 k-mesh, light settings) to 42 s (28 atoms, 64 k-points, spin-polarised, light settings) on 4 vCPUs (Intel Xeon), summing to 4.1 min.", "RPBE single point, 2 runs (spin-polarised): 12 s (14 atoms, 676 k-points) and 23 s (28 atoms, 64 k-points, light settings) on 16 vCPUs.", "RPBE relaxation (14 atoms, 7×7×7 k-mesh, spin-polarised, 5 steps): 20 s on 16 vCPUs (Intel Xeon).", "RPBE single point, 8 runs (14 atoms, spin-polarised): from 11 s (5×5×5 k-mesh, light settings) to 38 s (9×9×9 k-mesh) on 4 vCPUs (Intel Xeon), summing to 2.7 min.", "RPBE relaxation, 5 runs (spin-polarised): from 6 s (14 atoms, 7×7×7 k-mesh, 5 steps) to 39 s (28 atoms, 64 k-points, 10 steps) on 16 vCPUs, summing to 80 s.", "RPBE single point with band energies (14 atoms, 9×9×9 k-mesh, bands at 68 k-points, spin-polarised): 11 s on 16 vCPUs (AMD EPYC).", "RPBE single point with band energies (14 atoms, 9×9×9 k-mesh, bands at 2 k-points, spin-polarised): 8 s on 4 vCPUs (AMD EPYC).", "Together these used 67 vCPU-minutes."]}}